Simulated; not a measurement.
{"formula": "YTaO4", "space_group": "P2/c", "property": "shifts of the vibrations at Γ with pressure", "method": {"name": "harmonic modes at Γ, from force constants by perturbation theory in r²SCAN, in cells with 2% less and more volume, with the shape and atoms relaxed", "program": "The DFT code, with our own scripts for the modes and their slopes", "known_error": "In our tests on 14 insulators without moments, half of 62 measured slopes, all under 10 cm⁻¹ per GPa, were met within 0.4, and nine in ten within 1.1."}, "notes": ["A Grüneisen parameter is −d ln ν/d ln V, and a slope is that times the frequency over the bulk modulus, both at zero pressure and 0 K.", "In our tests, two codes' Grüneisen parameters differed by up to 0.15 for lines above 170 cm⁻¹, and mostly by up to 0.4 for those from 90 to 150, and none under 90 was compared. For a line near 90 cm⁻¹ that pressure softens fast, they were −5.9 and −4.4.", "Polar modes are taken at their transverse frequencies.", "The cell's angles change too, so the axes' changes needn't add up to the volume's.", "The values leave out spin–orbit coupling.", "The remaining notes are on the crystal's structure and ground state.", "In a wide-gap oxide of Ti, V, Nb, Ta, Mo or W, the gap in r²SCAN is typically 0 to 15% below the measured edge of absorption, by our tests."], "values": {"highest_mode_slope_cm-1_per_GPa": 3.2, "highest_mode_gruneisen_parameter": 0.59, "least_gruneisen_parameter_of_modes_from_50_cm-1": -0.72, "modes": [{"frequency_cm-1": 120, "symmetry": "Bg", "allowed_in": "Raman", "gruneisen_parameter": 2.0, "slope_cm-1_per_GPa": 1.6, "kinetic_energy_and_motion": "Ta 79%, Y 17%"}, {"frequency_cm-1": 120, "symmetry": "Ag", "allowed_in": "Raman", "gruneisen_parameter": 3.0, "slope_cm-1_per_GPa": 2.4, "kinetic_energy_and_motion": "Ta 57%, Y 24%, O 19%"}, {"frequency_cm-1": 210, "symmetry": "Ag", "allowed_in": "Raman", "gruneisen_parameter": 0.75, "slope_cm-1_per_GPa": 1.1, "kinetic_energy_and_motion": "O 64%, Y 36%"}, {"frequency_cm-1": 228, "symmetry": "Ag", "allowed_in": "Raman", "gruneisen_parameter": 2.68, "slope_cm-1_per_GPa": 4.1, "kinetic_energy_and_motion": "O 45%, Y 32%, Ta 23%"}, {"frequency_cm-1": 267, "symmetry": "Au", "allowed_in": "infrared", "gruneisen_parameter": -0.72, "slope_cm-1_per_GPa": -1.3, "kinetic_energy_and_motion": "O 93%"}, {"frequency_cm-1": 281, "symmetry": "Ag", "allowed_in": "Raman", "gruneisen_parameter": 1.74, "slope_cm-1_per_GPa": 3.2, "kinetic_energy_and_motion": "O 79%"}, {"frequency_cm-1": 416, "symmetry": "Ag", "allowed_in": "Raman", "gruneisen_parameter": 0.43, "slope_cm-1_per_GPa": 1.2, "kinetic_energy_and_motion": "O 98%"}, {"frequency_cm-1": 505, "symmetry": "Ag", "allowed_in": "Raman", "gruneisen_parameter": 0.43, "slope_cm-1_per_GPa": 1.4, "kinetic_energy_and_motion": "O 100%; stretches Ta–O"}, {"frequency_cm-1": 665, "symmetry": "Ag", "allowed_in": "Raman", "gruneisen_parameter": 0.95, "slope_cm-1_per_GPa": 4.2, "kinetic_energy_and_motion": "O 96%; stretches Ta–O"}, {"frequency_cm-1": 815, "symmetry": "Ag", "allowed_in": "Raman", "gruneisen_parameter": 0.59, "slope_cm-1_per_GPa": 3.2, "kinetic_energy_and_motion": "O 97%; stretches Ta–O"}], "other_modes_as_cm-1_and_gruneisen_parameter": [[158, 2.7], [159, 5.8], [164, 2.7], [167, 1.6], [181, -0.22], [184, 1.39], [205, 0.1], [285, 0.86], [298, 1.37], [304, 0.8], [319, 0.82], [349, 2.26], [383, 1.46], [415, 1.09], [423, 1.78], [507, 0.56], [531, 1.36], [541, 1.14], [610, 1.06], [655, 1.0], [656, 1.0], [692, 1.03], [796, 0.71]], "bulk_modulus_GPa": 150, "percent_change_of_axes_for_1_percent_of_volume": {"a": 0.22, "b": 0.56, "c": 0.21}}, "structure": {"cell": {"a": 5.115, "b": 5.459, "c": 5.305, "beta": 96.47}, "sites": [["Y", "2e", 0, 0.2339, 0.25], ["Ta", "2f", 0.5, 0.6947, 0.25], ["O", "4g", 0.2513, 0.0841, 0.5994], ["O", "4g", 0.2683, 0.4367, 0.9925]], "relaxed_in": "r²SCAN", "starting_structure": "a measured one from the Crystallography Open Database"}, "ground_state": {"method": "r²SCAN", "program": "dft", "energy_above_hull_meV_per_atom": 0, "magnetic_order": "none"}, "notes_on_the_results": {"notes": ["A separate calculation of its harmonic spectrum, by frozen waves, found no imaginary mode at its own wavevectors."]}, "run_times": {"this_property": ["r²SCAN relaxation in a fixed cell, 9 runs (12 atoms, 280 k-points): from 11 s (2 steps) to 45 s (7 steps) on 16 vCPUs (AMD EPYC), summing to 4.0 min.", "r²SCAN DFPT Γ-point phonons with their ground state, 3 runs (12 atoms, 72 k-points): 73 s to 4.4 min each on 16 vCPUs (AMD EPYC), summing to 7.0 min.", "Together these used 2.9 vCPU-hours."]}}